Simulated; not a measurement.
{"formula": "Sb2O3", "space_group": "Pccn", "property": "point defect", "of": {"defect": "Sn on Sb's site"}, "method": {"name": "DD-RSH-CAM supercell at one k-point, with the atoms held where r²SCAN left them after a search in PBEsol, and corrected for its size", "program": "VASP 6.6.1, with our DFT code for the band gap and the permittivities, and pydefect 0.10.1 for the correction", "known_error": "Seventeen donors' levels were 0.19 eV from measured ones on average, but the six deeper than 0.1 eV were 0.4 off and the worst 1.7."}, "notes": ["VASP then ran DD-RSH-CAM on four of the defect's structures and on the perfect cell, with the atoms held. Those are the states that were stable in r²SCAN or might become so, and the hybrid hasn't tested any other charge. The valence-band top is the perfect cell's highest level, moved by r²SCAN's step from its k-point to the true top, and the gap of 3.9 eV is DD-RSH-CAM's by our DFT code. These values leave out spin–orbit coupling, which hardly changes the ground state's gap. DD-RSH-CAM's share of exact exchange falls from 100% at short range to 21% at long range, which is the inverse of the crystal's electronic permittivity, and is half way between at 0.4 Å.", "Only the nearest neighbours are listed, so longer bonds may be left out.", "In our tests on nine oxides of Zn, Cd or main-group metals, DD-RSH-CAM's gap was always wider than the measured one, by 0.7 eV on average. So this gap may be too wide, and levels may lie nearer one edge or both than is given.", "The remaining notes are on the crystal's structure and ground state.", "The gap in r²SCAN is typically 20 to 30% too narrow, by our tests."], "caution": "Some of these results are doubtful; see the notes after them.", "structure": {"cell": {"a": 5.029, "b": 12.519, "c": 5.438}, "sites": [["Sb", "8e", 0.0465, 0.1274, 0.1786], ["O", "4c", 0.25, 0.25, 0.5247], ["O", "8e", 0.152, 0.0592, 0.8567]], "relaxed_in": "r²SCAN", "starting_structure": "a measured one from the Crystallography Open Database"}, "values": {"host_band_gap_eV": 3.85, "stable_charges": [1, 0, -1], "transition_levels": [{"charges": "+1/0", "above_valence_band_eV": 0.96, "below_conduction_band_eV": 2.89}, {"charges": "0/-1", "above_valence_band_eV": 1.25, "below_conduction_band_eV": 2.6}]}, "ground_state": {"method": "r²SCAN", "program": "our DFT code", "energy_above_hull_meV_per_atom": 0, "magnetic_order": "none"}, "notes_on_the_results": {"notes": ["Charges from +1 to −1 were calculated, in a supercell of 80 atoms whose images lie 10.9 Å apart. There, at one mean-value k-point, away from Γ, VASP relaxed eight defect structures with PBEsol, and then, with r²SCAN, the best at each charge that the defect held. A relaxation stops, often at its first step in the second functional, once it is predicted to gain under 4 meV more in the first or 8 meV in the second, and that gain is counted. One that runs out of steps may have up to 50 meV left. The size correction (after Kumagai and Oba) uses a static permittivity taken as 13 to over 200 by axis. In our DFT code's perturbation theory with r²SCAN a polar vibration is too near zero in frequency to fix the permittivity, and that vibration is taken as real and very soft.", "As the Fermi level rises through the gap, the defect's charge goes from +1 to 0, then −1. (+1/0) lies 0.96 eV above the valence-band top and 2.89 eV below the conduction-band bottom. (0/−1) lies 1.25 eV above the valence-band top and 2.60 eV below the conduction-band bottom.", "Counting from the valence-band top, the study from r²SCAN's energies, in HSE06's gap of 3.2 eV, has (+1/0) unsettled at 0.62 eV; (0/−1) at 1.00 eV. That puts (0/−1) 2.20 eV below HSE06's conduction-band bottom. That study's energy at a charge of 0 isn't plain r²SCAN's, whose self-interaction tends to spread a carrier. The trapped hole's energy is taken from its orbital, as calculated in the same structure without that carrier.", "At a charge of −1, it has 4 O at 2.14 to 2.48 Å, where Sb had 4 O at 1.99 to 2.55 Å. At a charge of 0, with one unpaired electron and 48% of the atoms' spin on one Sn, it has 4 O at 2.03 to 2.37 Å, where Sb had 4 O at 1.99 to 2.55 Å. At a charge of +1, it has 5 O at 1.98 to 2.19 Å, where Sb had 3 O at 1.99 to 2.03 Å, and lies 0.3 Å off the site, and one O atom has moved 0.7 Å towards the defect's site.", "At a charge of 0, DD-RSH-CAM leaves a force of 1.0 eV/Å, net of any in the perfect cell, on an atom, so that state might gain up to some tenths of an eV by relaxing. With self-interaction taken out, the study in r²SCAN traps a hole 1.00 eV from the valence-band top, at a charge of 0. Methods can differ by half an eV or more on such a carrier, even on one structure.", "Another form of this crystal is 2 meV per atom lower, so this one may be unstable to a distortion that this supercell can't hold.", "The remaining notes are on the crystal's structure and ground state.", "The crystal's relaxation moved far from the starting structure."]}, "run_times": {"this_property": ["Our DFT code, r²SCAN DFPT permittivity and Born charges with their ground state (20 atoms, 48 k-points, further k-points of its own for the field's response): 30 s on 16 vCPUs (AMD EPYC).", "Our DFT code, RPA@r²SCAN dielectric matrix at one q-point with its ground state (20 atoms, 4 k-points, 1,428 empty bands, 150 eV screening cutoff): 57 s on 16 vCPUs (AMD EPYC).", "Our DFT code, DD-RSH-CAM single point (20 atoms, 36 k-points): 2.2 min on 16 vCPUs (AMD EPYC).", "Our DFT code, r²SCAN single point, 2 runs (20 atoms): 8 s (36 k-points) and 15 s (120 k-points) on 4 vCPUs (AMD EPYC).", "Our DFT code, HSE06 single point (20 atoms, 36 k-points): 53 s on 16 vCPUs (AMD EPYC).", "Our DFT code, r²SCAN single point with band energies (20 atoms, 64 k-points, bands at 4 k-points): 12 s on 4 vCPUs (AMD EPYC).", "Our DFT code, r²SCAN DFPT Γ-point phonons, permittivity and Born charges with their ground state (20 atoms, 48 k-points, further k-points of its own for the field's response): 69 s on 16 vCPUs (AMD EPYC).", "Our DFT code, r²SCAN DFPT Γ-point phonons with their ground state (20 atoms, 160 k-points): 1.7 min on 16 vCPUs (AMD EPYC).", "pydefect, finite-size charge corrections, 16 runs: 2 to 5 s each on 4 vCPUs, summing to 62 s.", "Its runs, timed or not, include those on the perfect crystal, and the semilocal search for the defect's structures."]}}